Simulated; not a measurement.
{"formula": "YMg", "space_group": "Pm-3m", "property": "surface energy and work function", "of": {"face": "(1 1 1)", "terminations": ["Mg, with Y at 1.10 Å beneath it as cut", "Y, with Mg at 1.10 Å beneath it as cut"]}, "method": {"name": "r²SCAN on a slab", "program": "dft", "known_error": "In our r²SCAN tests, work functions were 0.2 eV too low on average and up to 0.7 (37 faces of 16 crystals), and five elements' mean surface energies within 21% of measurement; compounds' are untested."}, "notes": ["The surface stress is rough: in our test on one face of a metal, it went from 0.8 to 1.9 N/m with the mesh and the thickness.", "The cut breaks 23.8 Y–Mg (3.30 Å) and 11.9 Y–Y (3.82 Å) bonds per nm², for the two new faces together.", "The slab's two sides differ, so its energy and stress are their means, and any pair of numbers is in the order of the terminations.", "The slab is bare and stoichiometric. A learned potential (PET-OMat) chose its cut and starting positions, from which r²SCAN relaxed it, with its middle held. A reconstruction may have been missed, and no other thickness was tried."], "values": {"mean_surface_energy_J_per_m2": 1.2, "work_function_eV": [3.43, 2.73], "mean_tensile_surface_stress_averaged_over_directions_N_per_m": 0.4, "outer_atoms_move_out_from_slab_middle_A": [{"Mg": -0.24}, {"Y": -0.14}]}, "structure": {"cell": {"a": 3.815}, "sites": [["Y", "1a", 0, 0, 0], ["Mg", "1b", 0.5, 0.5, 0.5]], "relaxed_in": "r²SCAN", "starting_structure": "a measured one from the Crystallography Open Database", "slab": {"atoms": 14, "thickness_A": 15.4, "surface_cell": {"a": 5.4, "b": 5.4, "gamma": 60.0}}}, "ground_state": {"method": "r²SCAN", "program": "dft", "energy_above_hull_meV_per_atom": 0, "magnetic_order": "none"}, "notes_on_the_results": {"notes": ["Another cut of this face gives 1.17 J/m²."]}, "run_times": {"this_property": ["The learned potential PET-OMat, first guess at the structure, which DFT may not use (2 atoms): 11 s on 4 vCPUs (AMD EPYC).", "The learned potential PET-OMat, screening and relaxations of candidate slabs, 3 runs (at most 112 atoms): from 18 s (1 face) to 38 s (8 faces) on 16 vCPUs, summing to 76 s.", "r²SCAN relaxation in a fixed cell, 3 runs (cell with vacuum, 4 steps): from 15 s (12 atoms, 70 k-points) to 32 s (28 atoms, 28 k-points) on 16 vCPUs (AMD EPYC), summing to 64 s.", "r²SCAN relaxation in a fixed cell (8 atoms, 100 k-points, cell with vacuum, 3 steps): 25 s on 4 vCPUs (Intel Xeon Platinum 8488C).", "r²SCAN single point, 3 runs (cell with vacuum): from 14 s (12 atoms, 165 k-points) to 34 s (28 atoms, 66 k-points) on 16 vCPUs (AMD EPYC), summing to 62 s.", "r²SCAN single point, 5 runs: from 6 s (2 atoms, 3,825 k-points) to 45 s (4 atoms, 1,980 k-points) on 4 vCPUs, summing to 1.7 min.", "Together these used 63 vCPU-minutes.", "These runs were for 4 cuts of its faces together."]}}